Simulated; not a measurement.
{"film": "amorphous In–Ga–Zn oxide (In:Ga:Zn = 1:3:6)", "defect": "one H in an oxygen vacancy", "series": "Single H atoms in oxygen vacancies in amorphous In–Ga–Zn oxide (In:Ga:Zn = 1:3:6), from site to site", "method": "Plane-wave PAW DFT in our DFT code, at the one k-point (¼, ¼, ¼) and at the film's own fixed lattice. r²SCAN found the structures, with the middle of a smooth cutoff at 330 eV in the searches and then at 540 eV. HSE06, DD-PBE0 and HISS are single points at those structures, at 510 eV. DD-PBE0 has 1/ε∞ = 0.288 of exact exchange, by the film's calculated ε∞, and HISS is a double range-separated hybrid. An even number of electrons was relaxed without spin, and then tested for a lower magnetic state in r²SCAN, but in the hybrids only at saddles with a narrow gap. \"HSE06, relaxed\" is no single point, but has each structure converged again in HSE06. At each charge DFT relaxed starting structures about the site, and for a full shell that stayed there a learned potential proposed more. The lowest form at the site was taken, which needn't be the lowest in the cell. Where hops were searched, it then settled, step by step, into any lower minimum that it reaches with its electrons kept, either over less than 0.2 eV or, if that minimum is no hop away, by a way no higher than its lowest hop. Values are for the settled form unless they say otherwise. Only forms with the H on metal were searched, and a hydroxyl beside trapped electrons may lie lower. Further electrons count as the defect's if a metal within 4.2 Å of the H has a good share of them, so their trap may be a new bond beside it. Some starts at −1 moved metals or an O by 1 to 3 Å to make room for one, and how fast such a form arises is unknown. The learned potential followed up only the first round of those starts, and only where that gave a new or lower form. A formation energy has the Fermi level at the conduction edge, counts O from ½O₂ and H from ½H₂ at rest, and has Kumagai and Oba's correction for a charge's images. A level (q/q′) is the Fermi level at which those charges tie. Levels are counted from the same method's conduction edge in the perfect cell, with its atoms at rest, so a negative one is in the gap and a positive one in the band. That edge is at Γ, from a 2×2×2 mesh. Electrons that spread over more than a quarter of the atoms are the band's, and give no value. Atoms' shares and charges, lengths and harmonic wavenumbers are r²SCAN's. A free energy adds the ideal gas and three modes for each atom that comes or goes, and no other change in the film's vibrations or edges. To see whether the glass itself had relaxed, each full shell's form was undone, with any missing O put back in the best of up to 25 holes. A form one hop away wasn't, and may include such a gain. It's the end of one of the lowest few hops, and others may end lower. In, Ga and Zn count as bonded to O within 2.65, 2.35 and 2.5 Å, and to H within 2.45, 2.2 and 2.25. A bond to O is broken or made if it passes that by 0.15 Å on both sides. Coordinates are in Å from the O, the vacant site, the H or the middle of two H.", "film's_making": "The film is modelled by 8 cubic, periodic and stoichiometric cells of 154 atoms, with no surface and no hydrogen of their own. A learned potential cooled each from a melt, at 10 K/ps from 1,900 to 700 K, at no pressure. r²SCAN relaxed the cells to zero pressure, though a cube keeps a shear stress of about 1 GPa, and aged them: it put a vacancy (neutral, and +2) or a proton at each O, or a hydride beside each metal atom, relaxed, undid that and relaxed again, and kept any form that was over 0.04 eV lower with no O–O or metal–metal bond. A wider search can still find lower ones. A sputtered or ALD film isn't made so, and its structure may differ.", "known_errors": "At 34 sites r²SCAN's search was repeated with twice the effort and another seed. Of their 60 forms, 49 kept their energy within 0.05 eV. Seven came out lower, by up to 0.4 eV (about 30% of r²SCAN's gap), and four higher, by up to 0.75. Forms in five compositions were relaxed again in cells eight times as large, in r²SCAN at the lower cutoff and with no new search. Some bare vacancies then gave their electrons to the band, and fell by 0.4 to 1.5 eV (30% of r²SCAN's gap or more), so the small cell can hold forms that a film wouldn't. They were all three neutral ones whose filled level lay within 0.3 eV of the conduction edge, three of 13 from there to 0.7, and seven of nine at +1 within 0.6, but none of 13 deeper forms. With electrons kept at the defect, 39 levels moved by 0.05 eV (root mean square; 4% of that gap), and 81 formation energies by 0.06, but 20 others, in which more than five atoms move over 0.5 Å, by 0.18 (15%). At the same structures, 16 r²SCAN levels differed in VASP by 0.04 eV, and 40 formation energies by 0.07 (root mean squares; 3 and 5% of the gap). From each method's conduction edge, 29 levels lay on average 0.57 eV higher in r²SCAN than in the RPA with G₀W₀'s edge, and 0.40 higher in HSE06 (19 and 14% of G₀W₀'s gap). DD-PBE0's and HISS's differed from the RPA's by 2 and 5% of it (root mean squares), though their gaps are 17% wider. Those tests were made before starts that rearrange the film were added at −1. With about twice the starts, that form's energy then stayed within 0.05 eV at 11 of 16 sites, fell at two, by up to 0.7 eV (about half of r²SCAN's gap), and rose at three, by up to 0.5. In cells eight times as large, 20 forms with two electrons trapped beside one H were relaxed again too. Five of the nine whose filled level lay over r²SCAN's conduction edge or within 0.3 eV of it gave them to the band, but none of 11 deeper ones. With their electrons kept, their levels moved by 0.05 eV (root mean square; 3% of r²SCAN's gap). ", "lab_check": "We found no measured thermodynamic level or formation energy of this defect in an amorphous film, so those and their trends with composition are unchecked. In crystalline ZnO, r²SCAN makes H on an O site a shallow donor, as is observed. Five of hydrogen's harmonic wavenumbers in crystalline ZnO and In₂O₃ were 5.3% from measured ones in r²SCAN (root mean square, with the stretches' anharmonicity taken out), which just misses our bar of 5%. This defect's two were 8% low and 5% high. HSE06's gap of amorphous InGaZnO₄ is 21% under measured ones, and DD-PBE0's and HISS's are 8 to 9% over.", "cell": {"atoms": "In7 Ga21 Zn42 O84", "side_Å": 12.53, "film's_density_g/cm³": 5.44}, "site": "cell 3, site 120 (GaZn3), an O that was chosen at random, apart from its cell's others", "that_O_in_the_perfect_film": {"its_metals_(and_how_many_O_each_has)": "Ga at 1.84 Å (4 O), Zn at 1.99 Å (5 O), Zn at 2.01 Å (4 O), Zn at 2.07 Å (4 O)", "Bader_charge_e": -1.31, "electron's_potential_energy_over_the_mean_at_O_eV": -0.13, "atoms_within_3.5_Å_xyz": "O 0.00 0.00 0.00; Ga 1.57 0.96 -0.08; Zn -1.22 1.57 0.08; Zn 0.01 -1.47 1.38; Zn -1.08 -0.68 -1.63; O 0.75 2.64 -0.06; O -2.55 0.41 -1.04; O 2.29 0.75 -1.77; O 0.58 -0.40 2.93; O 1.12 -2.77 0.52; O 2.74 0.50 1.37; O -1.86 -1.90 1.62; O -1.41 -2.51 -1.25; O -0.31 0.04 -3.22; Zn 0.74 -3.02 -1.31; O -0.94 2.30 2.30"}, "cell's_gap_eV": {"r²SCAN": 1.51, "HSE06": 2.72, "DD-PBE0": 3.8, "HISS": 3.64, "HSE06, relaxed": 2.77}, "calculated_static_permittivity_in_the_correction": 11.7, "charges": [{"charge": "+1", "starting_structures": "28", "hydrogen_is": "H on metal", "hydrogen": [{"nearest_O_Å": 2.632, "its_metals": "Ga at 1.60 Å (3 O), Zn at 2.22 Å (4 O)", "Bader_charge_e": -0.44}], "from_the_chosen_site_Å": 0.2, "film's_change": {"furthest_move": "Zn by 0.74 Å", "move_over_0.5_Å": "1 Zn", "bonds_made": "1 Zn–O"}, "atoms_within_3.5_Å_xyz": "H 0.00 0.00 0.00; Ga 1.33 0.88 -0.12; Zn -1.38 1.73 -0.08; Zn -1.49 -0.73 -1.89; O 0.46 2.58 -0.19; Zn -0.18 -1.96 1.85; O 0.96 -2.58 0.45; O -2.61 0.50 -0.98; O 2.09 0.73 -1.80; O 2.54 0.56 1.32; O 0.39 -0.40 2.88; O -2.08 -1.81 1.53; O -1.65 -2.49 -1.32; O -1.12 2.24 2.11; O -0.52 0.11 -3.23; Zn 0.53 -2.95 -1.35", "H's_wavenumbers_cm⁻¹": [1750, 710, 622], "formation_energy_eV": {"r²SCAN": 3.4, "HSE06": 3.51, "DD-PBE0": 4.0, "HISS": 4.12, "HSE06, relaxed": 3.53}, "of_which_the_images'_correction_in_r²SCAN_eV": 0.12, "to_add_for_a_free_energy_eV": {"for its H, against 0.05 bar of H₂": {"250 °C": 0.42}, "note": "Those two gases can't be in equilibrium together. In H₂, water sets a far lower potential for O, which wasn't calculated."}}, {"charge": "0", "starting_structures": "11, of which 8 gave electrons to the conduction band and 2 trapped their charge elsewhere in the film", "hydrogen_is": "H on metal", "hydrogen": [{"nearest_O_Å": 2.814, "its_metals": "Zn at 1.56 Å (3 O), Zn at 1.75 Å (2 O)", "Bader_charge_e": -0.38}], "trapped_electrons": {"of_the_highest_filled_level": "Zn with 2 O has 22% (and gains 0.40 e), Zn with 3 O has 22% (and gains 0.28 e)", "closest_of_those_metals": "Zn–Zn at 2.69 Å, against 3.42 in the perfect film"}, "has_settled_at_another_O_site": {"its_metals_(and_how_many_O_each_has)": "Ga at 1.90 Å (4 O), Zn at 1.92 Å (4 O), Zn at 2.03 Å (4 O), Zn at 2.09 Å (5 O)", "Bader_charge_e": -1.31, "electron's_potential_energy_over_the_mean_at_O_eV": 0.14}, "from_the_chosen_site_Å": 1.61, "film's_change": {"furthest_move": "O by 4.06 Å", "move_over_0.5_Å": "4 O, 4 Zn and 1 Ga", "bonds_broken": "1 In–O, 1 Ga–O and 7 Zn–O", "bonds_made": "1 Ga–O and 5 Zn–O"}, "trapped_electrons'_Kohn–Sham_level_eV": {"r²SCAN": -0.26, "HSE06": -0.83, "DD-PBE0": -1.78, "HISS": -1.38, "HSE06, relaxed": -0.86}, "formation_energy_eV": {"r²SCAN": 5.12, "HSE06": 5.18, "DD-PBE0": 5.3, "HISS": 5.73, "HSE06, relaxed": 5.17}}, {"charge": "−1", "starting_structures": "68, of which 26 gave electrons to the conduction band, 4 trapped their charge elsewhere in the film and 4 went to another place or bonding", "hydrogen_is": "H on metal", "hydrogen": [{"nearest_O_Å": 2.715, "its_metals": "Ga at 1.56 Å (3 O)", "Bader_charge_e": -0.4}], "trapped_electrons": {"of_the_highest_filled_level": "Zn with 3 O has 18% (and gains 0.51 e), Zn with 3 O has 15% (and gains 0.32 e), Zn with 3 O has 9% (and gains 0.23 e)", "closest_of_those_metals": "Zn–Zn at 2.60 Å, against 3.42 in the perfect film"}, "from_the_chosen_site_Å": 0.4, "film's_change": {"furthest_move": "Zn by 1.11 Å", "move_over_0.5_Å": "4 Zn and 2 O", "bonds_broken": "1 Zn–O", "bonds_made": "2 Zn–O"}, "atoms_within_3.5_Å_xyz": "H 0.00 0.00 0.00; Ga 1.20 0.98 -0.19; Zn -1.49 1.83 -0.06; Zn -0.35 -1.76 1.76; O 0.32 2.69 -0.17; O -2.60 0.49 -0.74; O 0.72 -2.61 0.42; O 0.25 -0.23 2.80; O 2.43 0.72 1.26; O 1.96 0.90 -1.88; Zn 0.22 -2.68 -1.43; O -2.26 -1.68 1.49; O -1.82 -2.28 -1.47; O -0.72 0.22 -3.24; Zn -2.34 -0.62 -2.39; O -1.31 2.41 2.11", "H's_wavenumbers_cm⁻¹": [1913, 684, 607], "trapped_electrons'_Kohn–Sham_level_eV": {"r²SCAN": 0.1, "HSE06": -0.39, "DD-PBE0": -1.28, "HISS": -0.78, "HSE06, relaxed": -0.54}, "formation_energy_eV": {"r²SCAN": 4.93, "HSE06": 4.66, "DD-PBE0": 4.34, "HISS": 4.91, "HSE06, relaxed": 4.61}, "of_which_the_images'_correction_in_r²SCAN_eV": 0.08, "to_add_for_a_free_energy_eV": {"note": "Those two gases can't be in equilibrium together. In H₂, water sets a far lower potential for O, which wasn't calculated."}}], "level_(+1/−1)_from_the_conduction_edge_eV": {"r²SCAN": 0.76, "HSE06": 0.58, "DD-PBE0": 0.17, "HISS": 0.4, "HSE06, relaxed": 0.54}, "stable_charge_at_the_conduction_edge,_before_any_hop": {"r²SCAN": "+1", "HSE06": "+1", "DD-PBE0": "+1", "HISS": "+1", "HSE06, relaxed": "+1"}, "those_methods_agree_on_it": true, "formation_energy_of_this_site's_vacancy_with_no_H,_before_any_settling_elsewhere,_by_charge_eV": {"+2": {"r²SCAN": 3.76, "HSE06": 4.07, "DD-PBE0": 5.03, "HISS": 5.08, "HSE06, relaxed": 4.11}, "0": {"r²SCAN": 4.05, "HSE06": 3.89, "DD-PBE0": 3.99, "HISS": 4.37, "HSE06, relaxed": 3.88}}, "energy_of_filling_it_from_H₂,_for_each_H,_with_electrons_at_the_conduction_edge_eV": {"from charge 0 to +1": {"r²SCAN": -0.65, "HSE06": -0.38, "DD-PBE0": 0.01, "HISS": -0.25, "HSE06, relaxed": -0.35}, "from charge +2 to +1": {"r²SCAN": -0.36, "HSE06": -0.56, "DD-PBE0": -1.03, "HISS": -0.96, "HSE06, relaxed": -0.58}}, "notes": ["At charge 0, in r²SCAN, the highest filled level lies over the conduction edge or within 0.6 eV of it, so in a larger cell the band may take its electrons.", "At charge −1, in r²SCAN, the highest filled level lies over the conduction edge or within 0.3 eV of it, so in a larger cell the band may take its electrons."], "note_on_the_runs": "A run of rough relaxations has up to four, with the time of all and the steps of the longest.", "run_times": ["rough r²SCAN relaxations of a search, in our DFT code, 14 runs (154 atoms): 47 to 315 s each on 8 vCPUs (AMD EPYC).", "relaxations with a learned potential, and not DFT, 2 runs (154 atoms): 6 s each on one shared H100.", "rough r²SCAN relaxations of a search, in our DFT code, 33 runs (154 atoms): 110 to 2,432 s each on 4 vCPUs (AMD EPYC, Intel Xeon).", "r²SCAN relaxation and single point, in our DFT code, 3 runs (154 atoms): 204 to 445 s each on 8 vCPUs (AMD EPYC, Intel Xeon).", "single points in HSE06, DD-PBE0, HISS, with the search for lower states, in our DFT code, 2 runs (154 atoms): 34 to 47 s each on one H200.", "HSE06 relaxation and single point, in our DFT code, 2 runs (154 atoms): 19 s each on one H200.", "r²SCAN force constants by finite differences, in our DFT code, 3 runs (154 atoms): 193 to 360 s each on 8 vCPUs (AMD EPYC, Intel Xeon).", "single points in HSE06, DD-PBE0, HISS, with the search for lower states, in our DFT code, 2 runs (154 atoms): 44 to 108 s each on one H100.", "HSE06 relaxation and single point, in our DFT code, 2 runs (154 atoms): 43 to 49 s each on one H100.", "the molecule O₂ in each method, in our DFT code (2 atoms): 270 s on 8 vCPUs (AMD EPYC).", "the molecule H₂ in each method, in our DFT code (2 atoms): 46 s on one H200.", "r²SCAN relaxation and single point, in our DFT code (154 atoms): 11 s on one H200.", "single points in r²SCAN, HSE06, DD-PBE0, HISS, with the search for lower states, in our DFT code (154 atoms): 92 s on one H200.", "single points in HSE06, with the search for lower states, in our DFT code (154 atoms): 34 s on one H200."]}